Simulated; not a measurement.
{"formula": "SrMnB2O5", "space_group": "Pbca", "property": "relaxed structure and formation energy", "method": {"name": "r²SCAN+U (U = 1.7 eV on Mn)", "program": "dft", "known_error": "On oxides and halides with a U in our tests, it missed measured formation enthalpies by 0.03 eV per atom and volumes by 1% on average. Its competing phases and elements may have used any of our builds. Put on one zero, their energies agreed within 0.13 meV per atom in nine of ten, but about one magnetic run in fifty ended in another state."}, "notes": ["A learned potential took the relaxation's first steps, and DFT finished it. No distortion of lower symmetry was looked for, except any that an order of spins or orbitals brings, so the crystal may be unstable against one.", "The hull is built from a list of measured and predicted phases of these elements, in the same method. Most of those were relaxed by a learned potential and then loosely by DFT, which in a few left the potential's cell as it was.", "The energies of the metals with a U, and of O₂, F₂ and Cl₂, each have a shift that is fitted to measured formation enthalpies.", "A label such as B1 counts that element's sites, in the structure's order.", "The formation energy is relative to fcc Sr (ferromagnetic in r²SCAN, unlike the real metal; the moments lower that metal by about 8 meV per Sr atom), Mn's fitted energy, α-rhombohedral B and O₂'s fitted energy.", "Our list of phases has no other structure of this formula, so none was compared.", "In our tests on oxides of divalent Mn or Ni, the gap in r²SCAN with a U was mostly too narrow, by up to 1.8 eV.", "r²SCAN+U can choose the wrong magnetic order, or give one to a crystal that really has none."], "structure": {"cell": {"a": 5.62, "b": 12.585, "c": 11.649}, "sites": [["Sr", "8c", 0.1044, 0.0921, 0.1179], ["Mn", "8c", 0.1305, 0.2355, 0.8674], ["B", "8c", 0.1243, 0.5109, 0.8775], ["B", "8c", 0.1299, 0.1716, 0.6143], ["O", "8c", 0.0045, 0.726, 0.8072], ["O", "8c", 0.0995, 0.0615, 0.6052], ["O", "8c", 0.1177, 0.0902, 0.3366], ["O", "8c", 0.1733, 0.0647, 0.9035], ["O", "8c", 0.2093, 0.7226, 0.5456]], "relaxed_in": "r²SCAN+U (U = 1.7 eV on Mn)", "before_relaxation": {"source": "a guess, made by putting other elements into another crystal's structure, and relaxing or resizing it with learned potentials", "space_group": "Pbca", "cell": {"a": 5.672, "b": 12.581, "c": 11.768}, "sites": [["Sr", "8c", 0.1056, 0.0912, 0.1191], ["Mn", "8c", 0.125, 0.2357, 0.866], ["B", "8c", 0.1259, 0.5123, 0.8777], ["B", "8c", 0.1272, 0.1731, 0.6177], ["O", "8c", 0.0128, 0.7275, 0.8067], ["O", "8c", 0.0988, 0.0628, 0.6088], ["O", "8c", 0.1236, 0.0898, 0.3402], ["O", "8c", 0.1747, 0.0675, 0.9029], ["O", "8c", 0.2104, 0.7246, 0.5519]]}}, "values": {"formation_energy_eV_per_atom": -2.795, "energy_above_hull_meV_per_atom": 0, "band_gap_eV": 4.21, "gap_is_direct": true, "least_direct_gap_eV": 4.21, "density_g_per_cm3": 3.94, "volume_Å3_per_atom": 11.44, "magnetic_order": "antiferromagnetic", "kind_of_order_is_decided_in_this_method": true, "net_moment_μB_per_formula_unit": 0.0, "dimensions_of_bonding": 3, "is_polar": false, "nearest_neighbours_Å": {"B–O": 1.36, "Mn–O": 2.17, "Sr–O": 2.52}, "neighbours": {"Sr": "9 O at 2.52 to 3.07 Å", "Mn": "6 O at 2.17 to 2.32 Å [MnO₆ octahedron, angles 84 to 99°]", "B1 and B2": "3 O at 1.36 to 1.42 Å", "O1": "1 B at 1.37 Å, 2 Mn at 2.17 Å and 1 Sr at 2.52 Å", "O2": "2 B at 1.40 and 1.42 Å (123° apart) and 1 Sr at 2.55 Å", "O3": "1 B at 1.36 Å, 1 Mn at 2.22 Å (B–O–Mn 150°) and 3 Sr (1 at 2.55, 1 at 2.79 and 1 at 2.93 Å)", "O4": "1 B at 1.36 Å, 1 Mn at 2.20 Å (B–O–Mn 122°) and 2 Sr at 2.53 and 2.55 Å", "O5": "1 B at 1.37 Å, 2 Mn at 2.17 and 2.32 Å and 2 Sr at 2.69 and 3.07 Å"}, "shortest_distances_of_other_pairs_Å": {"Sr–B": 2.98, "Sr–Mn": 3.43, "Sr–Sr": 3.78, "Mn–Mn": 3.92}, "lowest_mixture_of_other_formulas": [{"formula": "SrB2O4", "space_group": "P2_1/c", "share_of_atoms": 0.389, "formation_energy_eV_per_atom": -3.008, "structure_is_by_analogy": true}, {"formula": "Mn3(BO3)2", "space_group": "Pnnm", "share_of_atoms": 0.306, "formation_energy_eV_per_atom": -2.359}, {"formula": "Sr2Mn(BO3)2", "space_group": "C2/m", "share_of_atoms": 0.306, "formation_energy_eV_per_atom": -2.927, "structure_is_from": "OQMD"}], "energy_above_that_mixture_meV_per_atom": -10}, "notes_on_the_results": {"notes": ["Through its 9 O, Sr shares faces with 2 Mn, edges with 3 Sr, 2 Mn and 3 B, and corners with 4 Sr, 1 Mn and 4 B. Through its 6 O, Mn shares faces with 2 Sr, edges with 2 Sr, and corners with 1 Sr, 4 Mn (Mn–O–Mn 129 to 138°) and 6 B. Through its 3 O, B1 shares edges with 2 Sr, and corners with 2 Sr, 2 Mn and 1 B (B–O–B 123°). Through its 3 O, B2 shares an edge with 1 Sr, and corners with 2 Sr, 4 Mn and 1 B (B–O–B 123°).", "The SrB₂O₄ in the mixture lies 7 meV per atom below a measured form, which is in space group Pbcn (COD 2004652).", "The relaxed crystal is itself among the listed phases, one built by analogy with a form of SrCdB₂O₅.", "Occupations of the d shells' natural orbitals, out of 1 for each spin, with U = 1.7 eV on Mn: Mn, majority 1.00 × 3, 0.99 × 2 and minority 0.09, 0.08, 0.03 × 2, 0.02.", "The band gap is direct, at Γ. The valence bands are as high at a point near k = (0, 0.39, 0), to within 0.01 eV. Here k is in the reciprocal axes of the conventional cell."]}, "run_times": {"relaxation_and_ground_state": ["The learned potential PET-OMat, first guess at the structure, which DFT may not use (72 atoms): 12 s on 4 vCPUs (AMD EPYC).", "r²SCAN+U single point, 37 runs (spin-polarised): from 15 s (72 atoms, 12 k-points, light settings) to 83 s (72 atoms, 60 k-points) on 16 vCPUs, summing to 20 min.", "r²SCAN+U relaxation (72 atoms, 12 k-points, spin-polarised, 6 steps): 64 s on 16 vCPUs (Intel Xeon).", "r²SCAN+U single point with band energies, 3 runs (72 atoms, 60 k-points, spin-polarised): from 56 s (bands at 10 k-points) to 4.1 min (bands at 63 k-points) on 16 vCPUs, summing to 7.5 min.", "Together these used 7.7 vCPU-hours."]}}